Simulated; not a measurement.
{"formula": "Ba2CaBi2CuF14", "space_group": "C2/c", "property": "lattice thermal conductivity", "of": {"temperature_K": 300}, "method": {"name": "harmonic phonons by finite displacements in r²SCAN", "program": "Our DFT code for the forces and phonopy 4.13 for the interpolation, with our own scripts for the force constants and sums", "known_error": "In our tests of r²SCAN, 11 of 136 crystals with a measured structure had an imaginary mode, and in 7 crystals whose lowest mode was at 20i to 73i cm⁻¹, VASP's lay within 9 cm⁻¹ of it."}, "notes": ["Wavevectors q are in the reciprocal axes of the conventional cell.", "The vibrations are calculated without spin–orbit coupling, which can shift them with such heavy atoms.", "The remaining notes are on the crystal's structure and ground state.", "r²SCAN can choose the wrong magnetic order, or give one to a crystal that really has none."], "caution": "Some of these results are doubtful; see the notes after them.", "values": {"conductivity_W_per_m_K": null}, "structure": {"cell": {"a": 14.01, "b": 5.422, "c": 16.521, "beta": 91.35}, "sites": [["Ba", "8f", 0.1876, 0.4164, 0.3824], ["Ca", "4e", 0, 0.9628, 0.25], ["Bi", "8f", 0.1, 0.4748, 0.1209], ["Cu", "4a", 0, 0, 0], ["F", "8f", 0.0204, 0.1176, 0.3888], ["F", "8f", 0.0349, 0.3628, 0.8281], ["F", "8f", 0.0713, 0.2912, 0.9847], ["F", "8f", 0.1164, 0.2594, 0.2382], ["F", "8f", 0.1452, 0.2217, 0.5308], ["F", "8f", 0.1508, 0.2211, 0.6969], ["F", "8f", 0.245, 0.1056, 0.8867]], "relaxed_in": "r²SCAN", "starting_structure": "a calculated one from the Alexandria database"}, "ground_state": {"method": "r²SCAN", "program": "our DFT code", "energy_above_hull_meV_per_atom": 56, "magnetic_order": "ferromagnetic", "kind_of_order_is_decided_in_this_method": false}, "notes_on_the_results": {"notes": ["No conductivity was calculated, since the Boltzmann equation needs every phonon to be real.", "There are imaginary modes at 2 of the 6 wavevectors that were calculated. The lowest calculated mode is 24i cm⁻¹ at q = (1/2, 1/2, 1/2). It has 52% of its kinetic energy on F and 37% on Bi. F moves furthest. So the crystal would probably distort at 0 K, unless zero-point motion prevents it. Heat can make such a structure stable, which harmonic phonons can't show.", "The remaining notes are on the crystal's structure and ground state.", "The magnetic order is undecided, since the lowest states are too close to rank with confidence.", "Without a U, the gap in r²SCAN of a compound with moments on an open d shell can be several times too narrow."]}, "run_times": {"this_property": ["Our DFT code, r²SCAN single point, 280 runs (spin-polarised): from 71 s (40 atoms, 64 k-points) to 19 min (80 atoms, 32 k-points) on 16 vCPUs, summing to 33 h.", "Our DFT code, PBEsol+U single point, 3 runs (40 atoms, spin-polarised): from 19 s (24 k-points) to 84 s (80 k-points) on 16 vCPUs (Intel Xeon), summing to 2.1 min.", "Our DFT code, PBEsol+U search for the lowest filling of the orbitals (40 atoms, 5 k-points, spin-polarised, light settings): 4.0 min on 4 vCPUs (Intel Xeon).", "Our DFT code, PBEsol+U relaxation (40 atoms, 24 k-points, spin-polarised, 6 steps): 68 s on 16 vCPUs (Intel Xeon).", "Our DFT code, PBEsol+U single point with band energies, 2 runs (40 atoms, 80 k-points, spin-polarised): 63 s (bands at 17 k-points) and 1.7 min (bands at 36 k-points) on 16 vCPUs (Intel Xeon).", "Our DFT code, PBEsol+U DFPT permittivity and Born charges with their ground state (40 atoms, 24 k-points, further k-points of its own for the field's response, spin-polarised): 4.0 min on 16 vCPUs (Intel Xeon).", "phonopy, phonon spectrum and thermal properties from given force constants (40 atoms): 20 s on 4 vCPUs (AMD EPYC).", "phonopy, phonon density of states from given force constants (40 atoms): 6 s on 4 vCPUs (AMD EPYC).", "Together these used 533 vCPU-hours."]}}